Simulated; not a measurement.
{"title": "GeF₂ leaving (*Ge)₂GeF₂, on Si₀.₅Ge₀.₅(100)-(2×1), with one F on each dimer atom (after 1 F₂)", "sort": "desorption of a product", "process": "chemical etching, by neutral molecules or atoms in a vacuum, with no ions, light or solvent", "equation": "(*Ge)₂GeF₂ → the surface without it + GeF₂(g)", "notation": "A star marks an atom that is bound to the rest of the solid, a dot a dangling bond, and (g) one molecule or atom in the gas.", "surface": "Si₀.₅Ge₀.₅(100)-(2×1), with one F on each dimer atom. It was made from the H-ended face, with F in place of each H. The surface had already been through (*Ge)₂(*SiF)GeF + F₂(g) → (*Ge)₂GeF₂ + *SiF₂. Each earlier step gave the lowest such product that a search found, whatever its barrier.", "series": [{"series": "A surface atom desorbs with its end groups (the atom's end groups: F₂; the atom's bonds to the solid: 2; the earlier steps: 1 × F₂; what leaves with it: F₂)", "what_changes": "the surface and its site", "here": "Si₀.₅Ge₀.₅(100)-(2×1), with one F on each dimer atom; site 1; (*Ge)₂GeF₂"}, {"series": "A surface atom desorbs with its end groups (the surface: Si₀.₅Ge₀.₅(100)-(2×1), with one X on each dimer atom; the site: atom 52, (*Ge)₂GeX₂; the atom's end groups: X₂; the atom's bonds to the solid: 2; the earlier steps: 1 × X₂; what leaves with it: X₂)", "what_changes": "the halogen X", "here": "F"}], "method": {"slab": "The slab was cut from the bulk crystal, with 7 atomic layers and an H-capped back. The lowest 2 layers and their H are held. For this record DFT relaxed all but the 32 held atoms of the slab's 82 (Ge₂₈Si₂₈H₁₆F₁₀), in a periodic cell of 11.07 by 11.07 Å at 90° (1.22 nm²) that is 25 Å high.", "dft": "Plane-wave PAW DFT, with a cutoff of 570 eV (around which the plane waves fade out), a 2×2 mesh of k-points shifted from Γ by 0.5 and 0.5 of a step, Gaussian smearing of 0.01 eV and a dipole correction. Each gas is one molecule in a box, at the same cutoff. Structures were converged on r²SCAN+rVV10's own forces, to 0.03 eV/Å unless a doubt says otherwise, by our optimiser, in which a learned potential only chooses the next point. Each energy is then a single point with a search for lower electronic states, magnetic ones included. The values in HSE06-D3(BJ), rev-vdW-DF2, RPBE and ωB97M-V are such single points on r²SCAN+rVV10's structures, and not those methods' own minima or saddles. RPBE has no dispersion term, so can put a state that dispersion binds, as it does a large adsorbed molecule, far too high.", "search": "Paths were searched with the potential PET-MAD (PET-MAD-S 1.6, learned from r²SCAN without spin), with D3(BJ) added. From 2 choices of reacting atoms it relaxed 95 poses with the bonds half made, tried to climb from 7 of them to saddles, and drove the bonds from 10 other starts, and found 10 paths, repeats included. The choices were of these sorts: directly; with its two neighbours drawn together. 8 of the lowest paths were then tried in DFT. The record gives the lowest, preferring those without side reactions. Each saddle has a negative curvature in DFT, and was followed down on both sides. A lower path, or another reaction altogether, may exist. Beside those counts, a second search from 25 new starts, with another learned potential, offered DFT two further paths. The path that is given came from it. The lowest product was also sought by a second search, from new starts.", "zero_point_terms": "They are harmonic, from the vibrations of 11 atoms at and around the reacting bonds, with all the others held."}, "known_errors": ["Against seven measured activation energies of eliminations from silanes, halodisilanes and germanes in the gas, r²SCAN+rVV10 with zero-point terms was off by 0.18 eV on average (8%), and missed our mark on the changes between like reactions (0.28 eV off, or about 100% of their mean size). On those molecules ωB97M-V (7%) and CCSD(T) (5%) met our marks. Taking SiF₂, SiCl₂, GeCl₂ or GeBr₂ out of a whole dimer on a perfect (100) terrace needed about twice the energy that their measured desorption temperatures imply (2.1 eV or 93% more, for an assumed prefactor of 10¹⁴ per second), which missed our mark, so a real face probably loses them by another route.", "In a random 44 steps with a whole barrier, a harder search from another seed moved that by a mean 0.04 eV (3%), and lowered no highest saddle by over 0.05 eV, but in two it found only a barrier 0.3 or 0.5 eV (5 or 48%) higher. Of eight with a partial or stray path, it lowered one by 1.05 eV (75% of those barriers' mean). Of 11 with no barrier, it gave a saddle in one. ", "Energies are electronic ones, extrapolated to no smearing, with no zero-point, thermal or entropy terms and no spin–orbit coupling. They hold for this slab and coverage, and the slab's size wasn't varied for this case.", "A surface that earlier steps prepared may not be in its lowest form. "], "doubts": ["The alloy is one random arrangement, with each layer half Ge and every dimer Si–Ge, whereas Ge gathers at a real face."], "reacting_bonds": {"mechanism_searched": "The reacting Ge atom and its F₂ are drawn away from every atom that holds them.", "site_and_mechanism": "directly", "bonds_to_break": ["Ge52–Ge44", "Ge52–Ge45"]}, "outcome": "Three saddles were found on the path. The step's largest rise is from the surface before the step to the products apart.", "values": [{"quantity": "barrier", "definition": "The energy of saddle 3 less that of the surface before the step. It's the path's largest rise from a minimum to a later saddle. Each method takes its own largest such value, among the sound states that it calculated, so in HSE06-D3(BJ) it's from the surface before the step to saddle 2; and in rev-vdW-DF2 and RPBE it's from the surface before the step to saddle 1.", "eV": {"r²SCAN+rVV10": 1.55, "HSE06-D3(BJ)": 1.59, "rev-vdW-DF2": 1.16, "RPBE": 1.19}, "agreement": "The slab's 3 methods with dispersion span 0.43 eV, or 28% of r²SCAN+rVV10's value.", "zero_point_term_to_add_eV": {"r²SCAN+rVV10": -0.06}}, {"quantity": "reverse barrier", "definition": "The energy of saddle 1 less that of intermediate 2. It's the largest such rise on the way back from the path's end. Each method takes its own largest such value, among the sound states that it calculated, so in RPBE it's from the path's end to saddle 1.", "eV": {"r²SCAN+rVV10": 0.61, "HSE06-D3(BJ)": 0.63, "rev-vdW-DF2": 0.6, "RPBE": 0.57}, "agreement": "The slab's 3 methods with dispersion span 0.03 eV, or 5% of r²SCAN+rVV10's value.", "zero_point_term_to_add_eV": {"r²SCAN+rVV10": -0.01}}, {"quantity": "largest rise", "definition": "Each method's own largest rise from one state to a later one, between the reactants and the products, among the states that it calculated. In r²SCAN+rVV10 it's from the surface before the step to the products apart.", "eV": {"r²SCAN+rVV10": 2.25, "HSE06-D3(BJ)": 2.26, "rev-vdW-DF2": 1.45, "RPBE": 1.19}, "agreement": "The slab's 3 methods with dispersion span 0.81 eV, or 36% of r²SCAN+rVV10's value.", "zero_point_term_to_add_eV": {"r²SCAN+rVV10": -0.08}}, {"quantity": "reaction energy", "definition": "The energy of the products apart less that of the surface before the step. It's negative where the step releases energy. The surface after is the lowest of 2 relaxed forms.", "eV": {"r²SCAN+rVV10": 2.25, "HSE06-D3(BJ)": 2.26, "rev-vdW-DF2": 1.45, "RPBE": 0.67}, "agreement": "The slab's 3 methods with dispersion agree on the sign, and span 0.81 eV, or 36% of r²SCAN+rVV10's value. RPBE, without dispersion, has the same sign as r²SCAN+rVV10.", "zero_point_term_to_add_eV": {"r²SCAN+rVV10": -0.08}}, {"quantity": "reaction energy before anything leaves", "definition": "The energy of the path's end less that of the surface before the step.", "eV": {"r²SCAN+rVV10": 1.38, "HSE06-D3(BJ)": 1.41, "rev-vdW-DF2": 0.71, "RPBE": 0.62}, "agreement": "The slab's 3 methods with dispersion agree on the sign, and span 0.70 eV, or 51% of r²SCAN+rVV10's value. RPBE, without dispersion, has the same sign as r²SCAN+rVV10.", "zero_point_term_to_add_eV": {"r²SCAN+rVV10": -0.06}}, {"quantity": "desorption energy of what leaves", "definition": "The energy of the products apart less that of the path's end. It includes the surface's relaxation afterwards, and no barrier to it was searched for.", "eV": {"r²SCAN+rVV10": 0.87, "HSE06-D3(BJ)": 0.85, "rev-vdW-DF2": 0.75, "RPBE": 0.05}, "agreement": "The slab's 3 methods with dispersion agree on the sign, and span 0.12 eV, or 14% of r²SCAN+rVV10's value. RPBE, without dispersion, has the same sign as r²SCAN+rVV10.", "zero_point_term_to_add_eV": {"r²SCAN+rVV10": -0.02}}], "rate_constants": {"about": "log₁₀ of rates in s⁻¹ over one saddle at one site, by harmonic transition-state theory. Each takes its method's energies, and r²SCAN+rVV10's quantum vibrations of the atoms that the zero-point terms cover, with those under 50 cm⁻¹ raised to that. The spread is that of the methods with dispersion. It isn't the whole error, since tunnelling, other paths, anharmonic motion and the other atoms' entropy are left out. None is given where a barrier is too low for the theory, or from a molecule that the method binds by under 3kT. They haven't been checked against measurements, and aren't rates of growth or etching.", "tables": [{"of": "From the surface before the step over saddle 3. The products lie above this saddle, so the whole step can be far slower. In HSE06-D3(BJ), rev-vdW-DF2 and RPBE another of the path's rises is larger, so there the step can be slower than this.", "rates": [{"celsius": 25, "log10_per_second": {"r²SCAN+rVV10": -11.6, "HSE06-D3(BJ)": -11.7, "rev-vdW-DF2": -0.6, "RPBE": 0.4}, "spread_in_decades": 11.1}, {"celsius": 250, "log10_per_second": {"r²SCAN+rVV10": -0.4, "HSE06-D3(BJ)": -0.5, "rev-vdW-DF2": 5.8, "RPBE": 6.4}, "spread_in_decades": 6.3}, {"celsius": 600, "log10_per_second": {"r²SCAN+rVV10": 5.5, "HSE06-D3(BJ)": 5.4, "rev-vdW-DF2": 9.2, "RPBE": 9.6}, "spread_in_decades": 3.8}]}, {"of": "Backwards from intermediate 2 over saddle 1.", "rates": [{"celsius": 25, "log10_per_second": {"r²SCAN+rVV10": 2.6, "HSE06-D3(BJ)": 2.2, "rev-vdW-DF2": 2.8, "RPBE": null}, "spread_in_decades": 0.6}, {"celsius": 250, "log10_per_second": {"r²SCAN+rVV10": 7.0, "HSE06-D3(BJ)": 6.8, "rev-vdW-DF2": 7.1, "RPBE": null}, "spread_in_decades": 0.3}, {"celsius": 600, "log10_per_second": {"r²SCAN+rVV10": 9.4, "HSE06-D3(BJ)": 9.2, "rev-vdW-DF2": 9.4, "RPBE": null}, "spread_in_decades": 0.2}]}]}, "notes": ["Where two minima follow each other on the path, the saddle between them wasn't located. They can differ in conformation or in bonding.", "A separate search over sites and conformers found no product of this equation alone that lies more than 0.05 eV below this path's."], "states": {"about": "All of these are r²SCAN+rVV10's, unless a key names another method. An atom's number is its place in the cell, and a bonded neighbour is any atom within about 1.3 times the sum of the covalent radii, which at a saddle can be a mere contact. Energies count from the surface before the step, with any arriving gas far away. An imaginary wavenumber is from DFT's curvature along a direction that the optimiser's model gave, so its size is a lower limit. Bader's charges are left out where their basins were doubtful, and on a slab with covalent bonds between like atoms, where their signs can mislead. Löwdin's are on another scale, and are too positive by the electrons that their orbitals miss, as their mean shows. A slab's gap and edges are those of the whole thin slab at its k-points, surface states and underside included, so they aren't the material's own. Those points omit Γ, so they can overstate even the slab's gap, and serve only to compare states. Where a molecule has no bound empty level, its LUMO is a state of its box. The dipole is the whole cell's, and is positive where its positive end is on top.", "in_order": [{"state": "the surface before the step", "is": "a minimum", "energy_eV": 0.0, "lengths_Å": {"Ge52–Ge44": 2.43, "Ge52–Ge45": 2.44}, "bonded_neighbours_Å": {"Ge44": "Si51 2.38, Ge52 2.43, Ge36 2.44, Ge39 2.46", "Ge45": "Si53 2.38, Si37 2.41, Si40 2.43, Ge52 2.44", "Ge52": "F81 1.72, F76 1.77, Ge44 2.43, Ge45 2.44"}, "loewdin_charges_e": {"Ge44": -0.1, "Ge45": -0.16, "Ge52": 1.08, "mean of all atoms": 0.04}, "gap_eV": {"r²SCAN+rVV10": 1.47, "HSE06-D3(BJ)": 1.89}, "band_edges_from_the_vacuum_eV": {"r²SCAN+rVV10": {"highest_filled": -7.02, "lowest_empty": -5.55}, "HSE06-D3(BJ)": {"highest_filled": -7.37, "lowest_empty": -5.48}}, "dipole_e_Å": -1.4}, {"state": "the path's start", "is": "a minimum", "energy_eV": 0.0, "lengths_Å": {"Ge52–Ge44": 2.43, "Ge52–Ge45": 2.44}}, {"state": "saddle 1", "is": "a saddle", "energy_eV": 1.48, "lengths_Å": {"Ge52–Ge44": 2.53, "Ge52–Ge45": 2.84}, "imaginary_wavenumber_per_cm": 98, "bonded_neighbours_Å": {"Ge44": "Si51 2.37, Ge36 2.44, Ge39 2.46, Ge52 2.53", "Ge45": "F76 2.04, Si53 2.39, Si40 2.40, Si37 2.44", "Ge52": "F81 1.73, F76 1.95, Ge44 2.53"}, "loewdin_charges_e": {"Ge44": -0.11, "Ge45": 0.24, "Ge52": 0.76, "mean of all atoms": 0.04}, "gap_eV": {"r²SCAN+rVV10": 1.11, "HSE06-D3(BJ)": 1.51}, "dipole_e_Å": -1.4, "other_bonds_since_the_reactants": "Ge45–F76 formed"}, {"state": "intermediate 1", "is": "a minimum", "energy_eV": 1.42, "lengths_Å": {"Ge52–Ge44": 2.53, "Ge52–Ge45": 3.21}, "other_bonds_since_the_reactants": "Ge45–F76 formed"}, {"state": "intermediate 2", "is": "a minimum", "energy_eV": 0.87, "lengths_Å": {"Ge52–Ge44": 2.59, "Ge52–Ge45": 3.59}, "bonded_neighbours_Å": {"Ge44": "Si51 2.37, Ge36 2.45, Ge39 2.45, Ge52 2.59", "Ge45": "F76 1.91, Si53 2.38, Si37 2.39, Si40 2.43", "Ge52": "F81 1.82, F76 1.99, Ge44 2.59"}, "loewdin_charges_e": {"Ge44": -0.15, "Ge45": 0.35, "Ge52": 0.76, "mean of all atoms": 0.04}, "gap_eV": {"r²SCAN+rVV10": 1.46, "HSE06-D3(BJ)": 1.86}, "dipole_e_Å": -1.12, "other_bonds_since_the_reactants": "Ge45–F76 formed"}, {"state": "saddle 2", "is": "a saddle", "energy_eV": 1.47, "lengths_Å": {"Ge52–Ge44": 2.79, "Ge52–Ge45": 3.82}, "imaginary_wavenumber_per_cm": 32, "bonded_neighbours_Å": {"Ge44": "Ge36 2.44, Ge39 2.46, Ge52 2.79, Si51 2.44", "Ge45": "Si37 2.39, Si40 2.40, Si53 2.42", "Ge52": "F81 1.80, F76 1.83, Ge44 2.79"}, "loewdin_charges_e": {"Ge44": -0.15, "Ge45": 0.13, "Ge52": 0.88, "mean of all atoms": 0.04}, "gap_eV": {"r²SCAN+rVV10": 0.53, "HSE06-D3(BJ)": 0.84}, "dipole_e_Å": -1.15}, {"state": "intermediate 3", "is": "a minimum", "energy_eV": 1.46, "lengths_Å": {"Ge52–Ge44": 2.86, "Ge52–Ge45": 3.81}}, {"state": "saddle 3", "is": "a saddle", "energy_eV": 1.55, "lengths_Å": {"Ge52–Ge44": 3.63, "Ge52–Ge45": 3.85}, "imaginary_wavenumber_per_cm": 47, "bonded_neighbours_Å": {"Ge44": "Ge36 2.44, Ge39 2.46, Si51 2.49", "Ge45": "Si37 2.41, Si40 2.44, Si53 2.47", "Ge52": "F81 1.77, F76 1.77"}, "loewdin_charges_e": {"Ge44": -0.04, "Ge45": -0.04, "Ge52": 1.07, "mean of all atoms": 0.04}, "gap_eV": {"r²SCAN+rVV10": 0.62, "HSE06-D3(BJ)": 0.99}, "dipole_e_Å": -0.85}, {"state": "the path's end", "is": "a minimum", "energy_eV": 1.38, "lengths_Å": {"Ge52–Ge44": 4.37, "Ge52–Ge45": 4.27}, "bonded_neighbours_Å": {"Ge44": "Ge36 2.45, Ge39 2.46, Si51 2.50", "Ge45": "Si37 2.42, Si40 2.45, Si53 2.49", "Ge52": "F76 1.78, F81 1.78, F79 2.29"}, "loewdin_charges_e": {"Ge44": 0.03, "Ge45": -0.03, "Ge52": 1.07, "mean of all atoms": 0.04}, "gap_eV": {"r²SCAN+rVV10": 0.7, "HSE06-D3(BJ)": 1.08}, "dipole_e_Å": -0.8, "other_bonds_since_the_reactants": "Ge52–F79 formed"}, {"state": "the surface after the step", "is": "a minimum", "bonded_neighbours_Å": {"Ge44": "Ge36 2.45, Ge39 2.46, Si51 2.50", "Ge45": "Si37 2.42, Si40 2.45, Si53 2.49"}, "loewdin_charges_e": {"Ge44": -0.01, "Ge45": -0.07, "mean of all atoms": 0.04}, "gap_eV": {"r²SCAN+rVV10": 0.63, "HSE06-D3(BJ)": 1.0}, "band_edges_from_the_vacuum_eV": {"r²SCAN+rVV10": {"highest_filled": -6.88, "lowest_empty": -6.25}, "HSE06-D3(BJ)": {"highest_filled": -7.21, "lowest_empty": -6.21}}, "dipole_e_Å": -1.23}, {"state": "the leaving gas", "is": "a molecule of GeF₂", "bonded_neighbours_Å": {"Ge52": "F81 1.74, F76 1.74"}, "loewdin_charges_e": {"Ge52": 1.08, "mean of all atoms": 0.05}, "homo_lumo_gap_eV": {"r²SCAN+rVV10": 4.84, "HSE06-D3(BJ)": 5.73}}]}, "structures": {"about": "Positions in Å of the reacting groups and the atoms that hold them, with the vacuum along +z. The minima and saddles are r²SCAN+rVV10's. The slab is periodic in its plane, so two bonded atoms may be printed a cell apart.", "the path's start": "Ge36 5.56 2.81 12.43; Si37 8.25 5.52 12.41; Ge39 8.33 -0.03 12.60; Si40 11.12 2.78 12.54; Ge44 6.80 1.35 13.94; Ge45 9.71 4.26 13.85; Si51 4.98 0.42 15.15; Ge52 8.46 2.63 15.17; Si53 10.55 6.06 15.18; F76 9.72 1.40 15.31; F79 11.36 -0.17 16.65; F81 8.23 2.95 16.84", "saddle 1": "Ge36 5.55 2.77 12.45; Si37 8.22 5.48 12.44; Ge39 8.30 0.03 12.64; Si40 11.20 2.76 12.45; Ge44 6.85 1.45 14.04; Ge45 9.90 4.30 13.76; Si51 5.00 0.42 15.13; Ge52 7.87 3.27 15.45; Si53 10.58 6.09 15.19; F76 9.67 2.69 14.99; F79 11.18 0.04 16.55; F81 7.84 2.54 17.03", "saddle 2": "Ge36 5.59 2.82 12.44; Si37 8.22 5.52 12.38; Ge39 8.31 0.03 12.65; Si40 11.13 2.71 12.53; Ge44 7.04 1.64 14.01; Ge45 9.70 4.22 13.75; Si51 5.14 0.53 15.06; Ge52 8.47 1.76 16.41; Si53 10.49 6.00 15.18; F76 10.02 2.18 15.52; F79 11.36 -0.08 16.65; F81 8.62 0.01 16.02", "saddle 3": "Ge36 5.59 2.83 12.40; Si37 8.22 5.49 12.38; Ge39 8.37 0.01 12.63; Si40 11.08 2.73 12.58; Ge44 7.12 1.69 13.92; Ge45 9.40 3.98 13.85; Si51 5.21 0.60 15.10; Ge52 9.05 1.80 16.99; Si53 10.39 5.85 15.13; F76 10.44 2.25 15.98; F79 11.37 -0.20 16.66; F81 8.70 0.30 16.11", "the path's end": "Ge36 5.60 2.82 12.41; Si37 8.23 5.48 12.40; Ge39 8.36 0.02 12.62; Si40 11.06 2.75 12.58; Ge44 7.15 1.71 13.94; Ge45 9.36 3.93 13.88; Si51 5.24 0.61 15.11; Ge52 9.89 1.47 17.33; Si53 10.37 5.82 15.14; F76 10.68 2.44 16.07; F79 11.34 -0.15 16.61; F81 8.79 0.68 16.17"}, "run_times": ["r²SCAN+rVV10 relaxation, with the learned potential PET-MAD choosing the steps, 8 runs (79 to 82 atoms): 39 to 263 s each on 16 vCPUs (AMD EPYC, Intel Xeon).", "r²SCAN+rVV10 single point, with a search for lower electronic states, 17 runs (79 to 82 atoms): 64 to 295 s each on 16 vCPUs (AMD EPYC, Intel Xeon).", "search for the lowest product with the learned potential PET-MAD and D3(BJ), 2 runs (82 atoms): 125 to 400 s each on 16 vCPUs (AMD EPYC).", "r²SCAN+rVV10 relaxation of a molecule in the DFT code, with the learned potential PET-MAD choosing the steps, 2 runs (2 to 3 atoms): 16 to 35 s each on 8 vCPUs (AMD EPYC).", "r²SCAN+rVV10 single point of a molecule in the DFT code, with a search for lower electronic states, 2 runs (2 to 3 atoms): 18 to 29 s each on 8 vCPUs (AMD EPYC).", "relaxations with the learned potential PET-MAD and D3(BJ) (82 atoms): 154 s on 8 vCPUs (AMD EPYC).", "search for the step's paths with the learned potential PET-MAD and D3(BJ) (82 atoms): 1,243 s on 16 vCPUs (AMD EPYC).", "starts for a second search with the learned potential PET-MAD and D3(BJ) (82 atoms): 257 s on 8 vCPUs (AMD EPYC).", "searches for saddles and their ends with a learned potential, and not DFT (82 atoms): 67 s on one shared H100.", "single points on a second search's paths with the learned potential PET-MAD and D3(BJ) (82 atoms): 47 s on 4 vCPUs (AMD EPYC).", "r²SCAN+rVV10 search for saddles and their ends in the DFT code, with the learned potential PET-MAD choosing the steps (82 atoms): 5,737 s on 16 vCPUs (AMD EPYC).", "first guesses at the step's saddles with the learned potential PET-MAD and D3(BJ) (82 atoms): 242 s on 16 vCPUs (AMD EPYC).", "relaxations with a learned potential, and not DFT (79 atoms): 6 s on one shared H100.", "checks of the proposed structures with the learned potential PET-MAD and D3(BJ) (82 atoms): 24 s on 8 vCPUs (AMD EPYC).", "rev-vdW-DF2 single point of a molecule in the DFT code, with a search for lower electronic states (3 atoms): 10 s on 8 vCPUs (AMD EPYC).", "RPBE single point of a molecule in the DFT code, with a search for lower electronic states (3 atoms): 6 s on 8 vCPUs (AMD EPYC).", "HSE06-D3(BJ) single point of a molecule in the DFT code, with a search for lower electronic states (3 atoms): 11 s on 8 vCPUs (AMD EPYC).", "rev-vdW-DF2 single point, with a search for lower electronic states, 2 runs (82 atoms): 91 to 92 s each on 16 vCPUs (AMD EPYC).", "RPBE single point, with a search for lower electronic states, 2 runs (82 atoms): 47 to 109 s each on 16 vCPUs (AMD EPYC, Intel Xeon).", "HSE06-D3(BJ) single point, with a search for lower electronic states, 2 runs (82 atoms): 20 to 21 s each on one H200.", "rev-vdW-DF2 single points on 5 structures in the DFT code, with a search for lower electronic states (82 atoms): 646 s on 16 vCPUs (Intel Xeon).", "RPBE single points on 5 structures in the DFT code, with a search for lower electronic states (82 atoms): 534 s on 16 vCPUs (AMD EPYC).", "HSE06-D3(BJ) single points on 5 structures in the DFT code, with a search for lower electronic states (82 atoms): 92 s on one H200.", "r²SCAN+rVV10 force constants by finite differences in the DFT code, 7 runs (79 to 82 atoms): 430 to 1,158 s each on 16 vCPUs (AMD EPYC, Intel Xeon).", "r²SCAN+rVV10 force constants by finite differences in the DFT code (3 atoms): 37 s on 8 vCPUs (AMD EPYC).", "ωB97M-V single point, with a search for lower electronic states (82 atoms): 53 s on one H200."]}